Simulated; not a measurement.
{"formula": "Ba2TmCu3O6", "space_group": "P4/mmm", "property": "magnetic ordering temperature, exchange couplings and magnons", "method": {"name": "r²SCAN linear response, with a classical Monte Carlo", "program": "Our DFT code and UppASD 6.0.2"}, "notes": ["The spins are turned slightly, with all the electrons free to relax, and the energy is mapped on E = −Σ J e·e over pairs of unit vectors, so a positive J favours parallel spins.", "The response leaves out the U with which the crystal was relaxed.", "The Curie–Weiss temperature is much rougher than an ordering temperature, and can have the wrong sign where couplings compete.", "A coupling's neighbours are the number of such pairs that an atom of its first site has, on average.", "With the same couplings, quantum spins S would have mean-field and Curie–Weiss temperatures (S + 1)/S times as large as these classical ones.", "An element's sites are numbered as they come in the structure.", "The remaining notes are on the crystal's structure and ground state.", "Tm is calculated as trivalent, with its 4f electrons held in the core, so their moment and levels are left out. Its PAW file is pslibrary's, regenerated with an added f projector that was set by agreement with VASP.", "Tm's empty 4f level may really lie below the conduction band, and narrow the gap.", "In our tests on ten oxides and oxychlorides of divalent Cu, the gap in r²SCAN with a U missed measured ones by 0.4 eV on average, and was from 1.0 too narrow to 0.4 too wide.", "r²SCAN+U can choose the wrong magnetic order, or give one to a crystal that really has none."], "caution": "Some of these results are doubtful; see the notes after them.", "values": {"neel_temperature_without_4f_moments_K": 234, "mean_field_temperature_without_4f_moments_K": 398, "curie_weiss_temperature_without_4f_moments_K": -341, "model_keeps_the_order": true, "magnon_bandwidth_meV": 444, "fastest_magnon_speed_km_per_s": 140, "slowest_magnon_speed_km_per_s": 6.8, "mean_spins_with_what_they_induce_μB": {"Cu2": 0.64}, "chief_couplings": [{"pair": "Cu2–Cu2", "distance_Å": 3.18, "neighbours": 1, "spins": "opposed", "J_meV": -3.0}, {"pair": "Cu2–Cu2", "distance_Å": 3.83, "neighbours": 4, "spins": "opposed", "J_meV": -20.3}, {"pair": "Cu2–Cu2", "distance_Å": 4.98, "neighbours": 4, "spins": "parallel", "J_meV": 0.5}, {"pair": "Cu2–Cu2", "distance_Å": 5.42, "neighbours": 4, "spins": "parallel", "J_meV": 5.5}, {"pair": "Cu2–Cu2", "distance_Å": 7.67, "neighbours": 4, "spins": "parallel", "J_meV": -5.1}, {"pair": "Cu2–Cu2", "distance_Å": 8.57, "neighbours": 8, "spins": "opposed", "J_meV": -1.3}, {"pair": "Cu2–Cu2", "distance_Å": 8.67, "neighbours": 1, "spins": "opposed", "J_meV": -0.01}, {"pair": "Cu2–Cu2", "distance_Å": 10.85, "neighbours": 4, "spins": "parallel", "J_meV": 1.8}]}, "structure": {"cell": {"a": 3.834, "c": 11.855}, "sites": [["Ba", "2g", 0, 0, 0.304], ["Tm", "1a", 0, 0, 0], ["Cu", "1d", 0.5, 0.5, 0.5], ["Cu", "2h", 0.5, 0.5, 0.1343], ["O", "2h", 0.5, 0.5, 0.3472], ["O", "4i", 0, 0.5, 0.1171]], "relaxed_in": "r²SCAN+U (U = 3 eV on Cu)", "starting_structure": "a calculated one from the Open Quantum Materials Database"}, "ground_state": {"method": "r²SCAN+U", "program": "our DFT code", "energy_above_hull_meV_per_atom": 0, "magnetic_order_without_4f_moments": "antiferromagnetic"}, "notes_on_the_results": {"notes": ["In this calculation it is an insulator, with a gap of 0.38 eV. That is judged on a k-mesh, between whose points so narrow a gap may close. The 4f spins of Tm are left out, since those electrons are held in the core. So these results are for the other spins alone. In the real crystal the 4f spins couple to those, which can change the order, its temperature and its magnons, most where the other spins' own couplings are weak.", "All of one atom's couplings add up to: Cu2 +103 meV. In such a sum each counts as positive where it favours this order. The model fades them out between 7 and 14 Å, and each sum is of the faded ones, though the chief couplings are given whole. In the model, parallel spins lie 95 meV per spin above this order, with the structure held.", "In the model this order is stable against every small turn, so no spiral, canting or other order lies lower.", "In one direction its order has next to no stiffness, since its layers or chains are hardly coupled or since couplings cancel, and a lone layer or chain of such spins never quite orders. So the Monte Carlo's figure is only an estimate: the temperature at which the order spreads across the finite sample that was simulated, or across one of its layers. Whether and where the real crystal orders would depend on its anisotropy and on quantum fluctuations, which are left out.", "The magnons are from linear spin-wave theory without anisotropy. The highest magnons lie above this calculation's gap of about 0.38 eV, though the theory assumes that they lie far below the electrons' own excitations. So their bandwidth may be far too high.", "The response is on a k-mesh of 72 points, with a smearing of 0.05 eV.", "On Cu, r²SCAN's magnons are probably too high, as Sr₂CuO₂Cl₂'s are by nearly half."]}, "run_times": {"this_property": ["Our DFT code, r²SCAN single point (24 atoms, 75 k-points, spin-polarised, light settings): 37 s on 4 vCPUs (AMD EPYC).", "Our DFT code, r²SCAN single point with exchange couplings (24 atoms, 72 k-points, spin-polarised): 6.0 min on 16 vCPUs (Intel Xeon).", "UppASD, classical Heisenberg Monte Carlo temperature scan with the model's ground state and spin waves (4 spins and 248 couplings per cell, supercells of some thousands of spins): 3.6 min on 2 vCPUs (AMD EPYC).", "Together these used 1.8 vCPU-hours."]}}